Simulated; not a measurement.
{"formula": "Ta2FeCoRh2Zn2", "space_group": "P-4m2", "property": "Bader charges", "method": {"name": "r²SCAN, with Bader's analysis of the density", "program": "our DFT code", "known_error": "In our tests on over 100 crystals, our DFT code's and VASP's mean charges of an element differed by 0.01 e in the median, and by about 0.3 e at most, in perchlorates, where our DFT code's match a calculation with all the electrons."}, "notes": ["A Bader charge is not an oxidation state: in a salt it's usually smaller, and in an alloy it also counts how the atoms share the space.", "Our own script averages the atoms' charges, and gives any maximum of the density on a bond between two like atoms of a non-metal or metalloid to those atoms.", "Electrons between the atoms, as in an electride, count as an atom's unless the density has a maximum there.", "The values leave out spin–orbit coupling.", "The remaining notes are on the crystal's structure and ground state.", "r²SCAN puts the magnetic metals Cr, Fe and Co too low in energy beside many of their compounds, so one that has been made can seem unstable, most of all where that element is among its competing phases.", "r²SCAN can give a metal moments that are too large, or that the real one lacks, and can choose the wrong order."], "structure": {"cell": {"a": 4.271, "c": 6.07}, "sites": [["Ta", "2g", 0, 0.5, 0.2483], ["Fe", "1a", 0, 0, 0], ["Co", "1c", 0.5, 0.5, 0.5], ["Rh", "1b", 0.5, 0.5, 0], ["Rh", "1d", 0, 0, 0.5], ["Zn", "2g", 0, 0.5, 0.749]], "relaxed_in": "r²SCAN", "starting_structure": "a calculated one from the Open Quantum Materials Database"}, "values": {"mean_charges_e": {"Ta": 1.28, "Fe": -0.24, "Co": -0.34, "Rh": -1.16, "Zn": 0.17}, "mean_basin_volumes_Å3": {"Ta": 13.4, "Fe": 12.7, "Co": 12.9, "Rh": 17.7, "Zn": 11.5}}, "ground_state": {"method": "r²SCAN", "program": "our DFT code", "energy_above_hull_meV_per_atom": 67, "magnetic_order": "ferrimagnetic"}, "run_times": {"this_property": ["Our DFT code, r²SCAN single point with Bader charges (8 atoms, 768 k-points, spin-polarised): 2.4 min on 4 vCPUs (AMD EPYC)."]}}